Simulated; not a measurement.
{"formula": "La3IrPt2", "space_group": "C2/m", "property": "optical response and colour of a metal", "method": {"name": "r²SCAN", "program": "dft", "known_error": "In our tests on 21 metals, its reflectance near 633 nm missed the measured one by 4 percentage points in the median, but by 19 to 28 in copper, TiN and AuAl₂, and in an earlier test by 38 in VN."}, "notes": ["The spectrum is that of independent particles, without local fields or spin–orbit coupling. The free electrons' damping isn't calculated, but taken as 0.1 eV. The transitions between bands are smeared by 0.1 eV, and their lifetimes, which would smooth peaks and dips, are left out.", "A reflectance is a flat surface's at normal incidence, and the colour is that of its mirror reflection in daylight. They and ε are means over polarisations. The film is free-standing and has that mean ε, and the sunlight is AM1.5G. The sphere is far smaller than the wavelength, and a value for a range is a mean over photon energy. The dip is the lowest clear local minimum from 390 to 750 nm, and its place is only rough.", "r²SCAN misplaces the f levels of La, so the transitions from or to them are unreliable.", "The lowest plasmon is taken as the first energy at which ε₁ rises through zero with an ε₂ under 2, or under 5 if that zero is sharp. The strongest peak of energy loss can lie far higher. Over 8 eV ε₁ often grazes zero, so the plasmon can be many eV wide, and another zero could have counted. Its energy hasn't been tested against measurement."], "structure": {"cell": {"a": 13.927, "b": 4.59, "c": 9.815, "beta": 90.95}, "sites": [["La", "4i", 0.0286, 0, 0.3088], ["La", "4i", 0.3112, 0, 0.3621], ["La", "4i", 0.3663, 0, 0.971], ["Ir", "2a", 0, 0, 0], ["Ir", "2d", 0, 0.5, 0.5], ["Pt", "4i", 0.1659, 0, 0.8339], ["Pt", "4i", 0.3312, 0, 0.666]], "relaxed_in": "r²SCAN", "starting_structure": "a calculated one from the Alexandria database"}, "values": {"unscreened_plasma_energy_of_free_electrons_eV": 4.29, "least_unscreened_plasma_energy_over_polarisations_eV": 3.45, "polarisation_of_plasmon_and_onset": "in the direction in which the crystal conducts best", "lowest_plasmon_eV": 10.37, "interband_onset_eV": null, "reflectance_percent": {"450 nm": 39, "550 nm": 35, "633 nm": 35, "650 nm": 37}, "permittivity_at_633_nm": {"ε1": 2.0, "ε2": 8.4}, "dip_in_reflectance": {"wavelength_nm": 600, "reflectance_percent": 33}, "interband_ε2": {"0.5 eV": 22, "0.75 eV": 25, "1 eV": 20, "1.25 eV": 21, "1.5 eV": 17, "2 eV": 8.2, "3 eV": 12, "5 eV": 9.6}, "colour_CIELAB": {"L*": 66, "a*": 0, "b*": -5, "C*": 5}, "sunlight_absorbed_by_an_opaque_piece_percent": 50, "daylight_through_a_10_nm_film_percent": 42, "width_of_hyperbolic_range_eV": 0.0, "absorption_of_a_small_sphere_in_water_um2_per_um3": {"400 to 700 nm": 15, "700 to 1350 nm": 8.6}, "mean_interband_ε2_from_800_to_2500_nm": 21}, "ground_state": {"method": "r²SCAN", "program": "dft", "energy_above_hull_meV_per_atom": 11, "magnetic_order": "none"}, "notes_on_the_results": {"notes": ["The free electrons' plasma energy is 4.29 eV (5.6 at 36° from a, 3.5 along b and 3.5 at 37° from c). The plasmon is given for light polarised in the direction in which the crystal conducts best. That polarisation's ε₁ first rises through zero at 1.86 eV, but with an ε₂ of 10 that is too damped to count as a plasmon. The lowest zero that is sharp, or has little loss, is the plasmon at 10.37 eV.", "Up to 8 eV, the mean ε₂ of the transitions between bands has a local peak of 14 at 4.3 eV. For light polarised in the direction in which the crystal conducts best, the ε₂ of the transitions between bands is already over 1 at 0.3 eV, the lowest energy that is looked at, so no onset is given. A clear window, in which it stays under 1 just above the plasmon, is looked for only where the plasmon lies under 5 eV.", "At 633 nm, depending on the polarisation, the reflectance runs from 32 to 40%, a contrast of 7 points by the unrounded values.", "Between 0.5 and 5 eV, a small sphere of it in water absorbs with its most prominent peak at 1.82 eV, where its cross-section for each volume is 20 μm² per μm³ and ε is −0.92 + 8.2i for the polarisation that absorbs most. By 5 eV that cross-section has risen further, to 60. The sphere's plasmon needs ε₁ near −3.5 and a small ε₂.", "From 2.91 eV to 4.00 eV, ε₁ is negative for one polarisation and positive for another, and that is the widest of several such stretches. But to count as hyperbolic it has to be larger in size than ε₂ in both, and no such range is 0.05 eV wide. Within that stretch it comes nearest at 3.32 eV, where ε is −2.0 + 12i at 35° from a and 7.8 + 11i at 36° from c."]}, "run_times": {"this_property": ["r²SCAN single point with independent-particle optics (12 atoms, 240 k-points, 277 bands, k·p interpolation between the k-points): 2.2 min on 16 vCPUs (AMD EPYC)."]}}